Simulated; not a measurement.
{"formula": "Na2Y(CO3)F3", "space_group": "Pbca", "property": "spin–orbit splittings at the band edges", "method": {"name": "r²SCAN with spin–orbit coupling", "program": "dft", "known_error": "In our tests on 11 semiconductors with no atom heavier than tellurium, r²SCAN's split-off energies were typically 5% under the measured ones (in Carrier and Wei, arXiv:cond-mat/0403409), while its gaps are usually too narrow, and its spin splittings have had only one test against measurement (Sakano et al., arXiv:1205.3005)."}, "notes": ["The bands, and so the gap, were made self-consistent with spin–orbit coupling, with no atom moved.", "The crystal has an inversion, which with time reversal keeps every level twofold, so no band's spins are split.", "The remaining notes are on the crystal's structure and ground state.", "The gap in r²SCAN is typically 20 to 30% too narrow, by our tests."], "values": {"r²SCAN_gap_without_the_coupling_eV": 6.15, "r²SCAN_gap_with_the_coupling_eV": 6.15, "valence_top_at": "Γ", "conduction_bottom_at": "Γ", "valence_spin_splitting_meV": 0, "valence_spin_splitting_coefficient_α_eV_Å": 0, "conduction_spin_splitting_meV": 0, "conduction_spin_splitting_coefficient_α_eV_Å": 0}, "structure": {"cell": {"a": 6.439, "b": 10.62, "c": 14.033}, "sites": [["Na", "8c", 0.0543, 0.0065, 0.1059], ["Na", "8c", 0.2352, 0.7213, 0.756], ["Y", "8c", 0.0035, 0.1842, 0.4856], ["C", "8c", 0.0041, 0.518, 0.1756], ["O", "8c", 0.0011, 0.0615, 0.7422], ["O", "8c", 0.0505, 0.1336, 0.3147], ["O", "8c", 0.0697, 0.0129, 0.5901], ["F", "8c", 0.1529, 0.6253, 0.479], ["F", "8c", 0.1954, 0.22, 0.102], ["F", "8c", 0.2073, 0.1599, 0.9203]], "relaxed_in": "r²SCAN", "starting_structure": "a calculated one from the Materials Project"}, "ground_state": {"method": "r²SCAN", "program": "dft", "energy_above_hull_meV_per_atom": 0, "magnetic_order": "none"}, "notes_on_the_results": {"notes": ["Without the coupling, neither edge is a threefold level that lies clear of the other bands, so no split-off energy is given."]}, "run_times": {"this_property": ["r²SCAN+SOC single point with band energies (80 atoms, 12 k-points, with a search for the band edges over many further k-points): 56 s on 16 vCPUs (AMD EPYC)."]}}